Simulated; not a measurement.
{"film": "amorphous In–Zn oxide (In:Zn = 1:5)", "defect": "one added H", "method": "Plane-wave PAW DFT in VASP 6.6.1, with the potentials In_d, Ga_d_GW, Zn, O and H, at 450 eV, in a periodic amorphous cell of about 72 metal atoms, made self-consistent at the one k-point (¼, ¼, ¼). Each run begins with a rough one in PBEsol, which in a charged cell gives a BRMIX warning, as it starts from neutral atoms. Every run is a single point at a structure that r²SCAN relaxed in our DFT code, in a cell that a learned potential had quenched. A defect's structure is a minimum from a search about one site. It needn't be the lowest there, nor its charge the stable one. The cell has one defect for about 100 O, and a uniform background cancels any charge. Its O are matched to the perfect film's by the least movement, which also names any vacant site, and a distance from the defect is from the nearest of that site and its H. The O K edge is the absorption of X-rays by one O's 1s electron, in the dipole approximation, as the mean of three polarisations. The cell is made self-consistent, without spin, with a whole 1s electron or half of one taken from that O and from the cell, in the meta-GGA r²SCAN or LAK. With that density held, the empty levels are found at four special k-points. A line's energy is its level, plus the cost in total energy of the whole hole in the same functional, plus one constant for each method, which puts crystalline ZnO's highest peak at 537.6 eV, the median of seven published spectra, which span 1.1 eV. Lines are Gaussians, 1 eV wide at half height, and there are no vibrations or excitations of a second electron. Everything is for 528 to 548 eV. The edge is where the cross-section first reaches 0.25 Mb, the mean energy is weighted by it, and a peak is a maximum that stands out by 3% of the highest. An initial-state shift is the depth of r²SCAN's 1s level with no hole, less the mean in the perfect cell. For that, the levels of the half of the atoms that lie furthest from the defect are aligned with the perfect cell's. The O is the hydroxyl's, or at a vacancy the one within 4 Å whose level the vacancy changes most, up or down. It's compared with the O at the same site of the perfect film. A film's spectrum would be the mean over all its O. The initial-state shifts aren't corrected for the charged defect's periodic images or background. In, Ga and Zn count as bonded to O within 2.65, 2.35 and 2.5 Å, and to H within 2.45, 2.2 and 2.25, and H to O within 1.3.", "film's_making": "The film is modelled by 6 cubic, periodic and stoichiometric cells of 150 atoms, with no surface and no hydrogen of their own. A learned potential cooled each from a melt, at 30 K/ps from 1,900 to 700 K, at no pressure. Most compositions were cooled more slowly, but those like this one then tend to crystallise. 2 more of this film's cells were dropped for beginning to crystallise. r²SCAN relaxed the cells to zero pressure, though a cube keeps a shear stress of about 1 GPa, and aged them: it put a vacancy (neutral, and +2) or a proton at each O, or a hydride beside each metal atom, relaxed, undid that and relaxed again, and kept any form that was over 0.04 eV lower with no O–O or metal–metal bond. A wider search can still find lower ones. A sputtered or ALD film isn't made so, and its structure may differ.", "known_errors": "At three sites in r²SCAN with a whole hole, a 3×3×3 mesh in place of the four k-points changed the cross-section by 1% on average, and moved the edge and peaks by at most 0.1 eV, though a faint peak can come or go. No larger cell was tried, and no second code has repeated a spectrum.", "lab_check": "Six measured peaks of crystalline β-Ga₂O₃, In₂O₃ and Mg(OH)₂ were compared with our nearest ones. On the scale that we had fixed beforehand, from the highest peaks of ZnO and MgO, r²SCAN's with a whole hole were 1.0 eV off on average, or 30% of the peaks' spacing, which misses our bar of 15%. That matched different peaks of MgO, so after seeing the spectra we set the scale here on ZnO alone. On it the miss is 0.5 eV (15%) with a whole hole in either functional, which is no fresh test. Half a hole does as well on the oxides, but gives no separate first peak in the hydroxide. The heights weren't checked, and we found no measured spectrum of a film like these or of a defect.", "series": "O K edges: added H atoms in amorphous In–Zn oxide (In:Zn = 1:5)", "cell": {"name": "cell 6, site 99", "atoms_with_no_defect": "In12 Zn60 O78", "side_Å": 12.22, "film's_density_g/cm³": 5.92}, "charge": "+1", "hydrogen_is": "a hydroxyl", "atoms_within_4_Å_of_the_defect_or_described_below,_by_their_numbers_in_this_cell,_xyz_in_Å": "H 150: 0.00 0.00 0.00; O 131: -0.43 0.30 0.82; O 74: 1.04 -0.66 -1.92; Zn 69: 0.79 1.89 1.24; Zn 70: -2.05 1.23 -0.28; Zn 36: 0.06 -1.39 2.02; O 78: -0.42 2.03 -1.40; O 124: 2.36 1.06 0.31; O 147: 1.27 -2.25 0.72; Zn 25: 2.66 -0.85 0.38; Zn 59: 0.71 -2.53 -1.05; In 0: 1.79 1.31 -1.84; Zn 27: -2.18 -2.14 0.12; O 79: -2.98 -0.47 -0.69; Zn 43: -0.60 -1.04 -2.91; O 127: -1.20 -2.51 -1.52; O 130: -1.53 -2.52 2.05; O 125: 1.57 -0.95 3.10; O 135: 0.37 1.83 3.22; Zn 60: -1.84 1.87 -2.81; O 138: -3.36 1.63 1.10", "O": "atom 131", "is": "a hydroxyl's O", "neighbours_(and_how_many_O_each_metal_has)": "Zn at 2.04 Å (4 O), Zn at 2.13 Å (4 O), Zn at 2.17 Å (5 O); H at 0.975 Å", "from_the_defect_Å": 0.97, "in_the_perfect_film": "Zn at 1.88 Å (4 O), Zn at 1.90 Å (4 O), Zn at 1.94 Å (4 O)", "moved_from_there_Å": 1.44, "initial-state_shift_in_r²SCAN_eV": 0.9, "of_which_the_change_from_the_perfect_film_eV": 1.58, "absorption_in_the_perfect_film": {"cross-section_in_Mb_at_every_0.5_eV_from_528_eV": {"r²SCAN, whole hole": "0.00 0.00 0.00 0.00 0.02 0.06 0.14 0.24 0.37 0.53 0.69 0.81 0.90 0.97 0.95 0.88 0.77 0.61 0.54 0.58 0.56 0.49 0.49 0.51 0.56 0.55 0.49 0.47 0.47 0.47 0.45 0.40 0.34 0.31 0.32 0.33 0.32 0.34 0.40 0.45 0.49", "r²SCAN, half a hole": "0.00 0.00 0.01 0.03 0.07 0.13 0.20 0.28 0.38 0.50 0.62 0.77 0.93 1.02 1.03 1.07 0.93 0.76 0.75 0.73 0.64 0.59 0.58 0.66 0.72 0.66 0.60 0.57 0.55 0.56 0.53 0.46 0.41 0.39 0.38 0.34 0.35 0.40 0.45 0.50 0.54", "LAK, whole hole": "0.00 0.00 0.00 0.01 0.02 0.07 0.16 0.28 0.42 0.59 0.74 0.83 0.88 0.93 0.90 0.83 0.72 0.57 0.52 0.56 0.55 0.48 0.47 0.49 0.53 0.53 0.47 0.45 0.45 0.45 0.43 0.38 0.32 0.29 0.31 0.32 0.31 0.33 0.40 0.44 0.48"}, "peaks_in_eV_(and_Mb)": {"r²SCAN, whole hole": "534.7 (0.97), 537.6 (0.59), 540.2 (0.57)", "r²SCAN, half a hole": "535.4 (1.07), 539.9 (0.72)", "LAK, whole hole": "534.6 (0.93), 537.7 (0.57), 540.2 (0.55)"}, "edge_eV": {"r²SCAN, whole hole": 531.53, "r²SCAN, half a hole": 531.33, "LAK, whole hole": 531.4}, "mean_energy_eV": {"r²SCAN, whole hole": 538.53, "r²SCAN, half a hole": 538.63, "LAK, whole hole": 538.43}}, "absorption_with_the_defect": {"cross-section_in_Mb_at_every_0.5_eV_from_528_eV": {"r²SCAN, whole hole": "0.00 0.00 0.00 0.00 0.00 0.00 0.00 0.00 0.02 0.05 0.14 0.29 0.48 0.71 1.03 1.33 1.50 1.42 1.08 0.81 0.80 0.93 0.90 0.79 0.73 0.60 0.49 0.47 0.51 0.52 0.48 0.45 0.42 0.40 0.38 0.34 0.31 0.29 0.30 0.36 0.41", "r²SCAN, half a hole": "0.00 0.00 0.00 0.00 0.00 0.00 0.00 0.01 0.04 0.10 0.17 0.25 0.35 0.47 0.62 0.82 1.05 1.21 1.13 0.99 1.06 1.29 1.30 1.17 1.01 0.81 0.68 0.69 0.71 0.67 0.63 0.57 0.55 0.52 0.47 0.40 0.35 0.34 0.38 0.45 0.47", "LAK, whole hole": "0.00 0.00 0.00 0.00 0.00 0.00 0.00 0.00 0.01 0.05 0.13 0.29 0.50 0.75 1.08 1.36 1.49 1.41 1.08 0.78 0.73 0.86 0.88 0.77 0.71 0.61 0.48 0.44 0.47 0.51 0.48 0.44 0.41 0.39 0.37 0.34 0.32 0.30 0.29 0.33 0.39"}, "peaks_in_eV_(and_Mb)": {"r²SCAN, whole hole": "536.1 (1.51), 538.6 (0.95), 542.3 (0.52)", "r²SCAN, half a hole": "536.6 (1.21), 538.7 (1.33)", "LAK, whole hole": "536.1 (1.49), 538.8 (0.90), 542.5 (0.51)"}, "edge_eV": {"r²SCAN, whole hole": 533.38, "r²SCAN, half a hole": 533.49, "LAK, whole hole": 533.4}, "mean_energy_eV": {"r²SCAN, whole hole": 539.1, "r²SCAN, half a hole": 539.76, "LAK, whole hole": 539.06}}, "change_from_the_perfect_film_eV": {"edge": {"r²SCAN, whole hole": 1.85, "r²SCAN, half a hole": 2.16, "LAK, whole hole": 2.0}, "mean energy": {"r²SCAN, whole hole": 0.57, "r²SCAN, half a hole": 1.13, "LAK, whole hole": 0.63}}, "run_times": ["r²SCAN ground state, with core levels and field gradients, in VASP, 2 runs (150 to 151 atoms): 336 to 516 s each on 16 vCPUs (AMD EPYC).", "r²SCAN single point with a core hole, and its absorption at that density, in VASP, 2 runs (150 to 151 atoms): 1,520 to 1,714 s each on 16 vCPUs (AMD EPYC).", "r²SCAN single point with half a core hole, and its absorption at that density, in VASP, 2 runs (150 to 151 atoms): 798 to 1,739 s each on 16 vCPUs (AMD EPYC).", "LAK single point with a core hole, and its absorption at that density, in VASP, 2 runs (150 to 151 atoms): 818 to 1,665 s each on 16 vCPUs (AMD EPYC).", "LAK ground state, with core levels and field gradients, in VASP, 2 runs (150 to 151 atoms): 394 to 581 s each on 16 vCPUs (AMD EPYC, Intel Xeon)."]}